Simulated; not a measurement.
{"formula": "La2NiGa12", "space_group": "P4/nbm", "property": "Raman spectrum", "method": {"name": "harmonic modes at Γ, from force constants by perturbation theory in r²SCAN", "program": "The DFT code, with our own scripts for the modes and their symmetries", "known_error": "In our tests on 8 metals, half of 23 measured Raman lines were met within 2.1%, but three were 13 to 15% off; none of those crystals had an imaginary mode at Γ."}, "notes": ["The lines' areas aren't calculated.", "A negative frequency is an imaginary one.", "The k-points can move a metal's low modes far: in our tests a denser mesh raised one by half in one metal, and made a large imaginary one real in another.", "Wavevectors q are in the reciprocal axes of the conventional cell."], "caution": "Some of these results are doubtful; see the notes after them.", "structure": {"origin_choice": 2, "cell": {"a": 6.066, "c": 15.443}, "sites": [["La", "4h", 0.75, 0.25, 0.2427], ["Ni", "2c", 0.75, 0.25, 0], ["Ga", "4g", 0.25, 0.25, 0.1795], ["Ga", "4g", 0.25, 0.25, 0.3394], ["Ga", "8m", 0.0003, 0.9997, 0.0823], ["Ga", "8m", 0.0643, 0.9357, 0.5724]], "relaxed_in": "r²SCAN", "starting_structure": "a measured one from the Crystallography Open Database"}, "values": {"lines_allowed_by_symmetry": 28, "strongest_line_cm-1": null, "strongest_line_percent_of_area": null, "strongest_line_efficiency_1e-9_per_cm_per_sr": null, "total_efficiency_1e-9_per_cm_per_sr": null, "lines": [{"frequency_cm-1": -19, "symmetry": "Eg", "kinetic_energy_and_motion": "Ga 99%"}, {"frequency_cm-1": 27, "symmetry": "B2g", "kinetic_energy_and_motion": "Ga 100%"}, {"frequency_cm-1": 27, "symmetry": "A1g", "kinetic_energy_and_motion": "Ga 100%"}, {"frequency_cm-1": 49, "symmetry": "Eg", "kinetic_energy_and_motion": "Ga 70%, La 30%"}, {"frequency_cm-1": 67, "symmetry": "Eg", "kinetic_energy_and_motion": "Ga 96%"}, {"frequency_cm-1": 88, "symmetry": "B2g", "kinetic_energy_and_motion": "La 68%, Ga 24%"}, {"frequency_cm-1": 89, "symmetry": "A1g", "kinetic_energy_and_motion": "La 92%"}, {"frequency_cm-1": 104, "symmetry": "Eg", "kinetic_energy_and_motion": "La 75%, Ga 25%"}, {"frequency_cm-1": 113, "symmetry": "Eg", "kinetic_energy_and_motion": "La 56%, Ga 44%"}, {"frequency_cm-1": 115, "symmetry": "B1g", "kinetic_energy_and_motion": "Ga 100%"}, {"frequency_cm-1": 122, "symmetry": "B1g", "kinetic_energy_and_motion": "Ga 100%"}, {"frequency_cm-1": 125, "symmetry": "B2g", "kinetic_energy_and_motion": "Ga 37%, Ni 33%, La 30%"}, {"frequency_cm-1": 125, "symmetry": "A1g", "kinetic_energy_and_motion": "Ga 100%"}, {"frequency_cm-1": 128, "symmetry": "Eg", "kinetic_energy_and_motion": "Ga 99%"}, {"frequency_cm-1": 131, "symmetry": "A1g", "kinetic_energy_and_motion": "Ga 94%"}, {"frequency_cm-1": 150, "symmetry": "Eg", "kinetic_energy_and_motion": "Ga 96%"}, {"frequency_cm-1": 158, "symmetry": "Eg", "kinetic_energy_and_motion": "Ga 67%, Ni 17%, La 15%"}, {"frequency_cm-1": 189, "symmetry": "Eg", "kinetic_energy_and_motion": "Ga 88%"}, {"frequency_cm-1": 192, "symmetry": "Eg", "kinetic_energy_and_motion": "Ga 48%, Ni 48%"}, {"frequency_cm-1": 196, "symmetry": "Eg", "kinetic_energy_and_motion": "Ga 93%"}, {"frequency_cm-1": 205, "symmetry": "B2g", "kinetic_energy_and_motion": "Ni 58%, Ga 41%"}, {"frequency_cm-1": 214, "symmetry": "A1g", "kinetic_energy_and_motion": "Ga 100%"}, {"frequency_cm-1": 217, "symmetry": "B2g", "kinetic_energy_and_motion": "Ga 100%"}, {"frequency_cm-1": 223, "symmetry": "B2g", "kinetic_energy_and_motion": "Ga 99%"}, {"frequency_cm-1": 230, "symmetry": "Eg", "kinetic_energy_and_motion": "Ga 100%"}, {"frequency_cm-1": 238, "symmetry": "A1g", "kinetic_energy_and_motion": "Ga 99%"}, {"frequency_cm-1": 241, "symmetry": "Eg", "kinetic_energy_and_motion": "Ga 77%, Ni 22%"}, {"frequency_cm-1": 253, "symmetry": "A1g", "kinetic_energy_and_motion": "Ga 100%"}], "optical_modes_by_where_symmetry_allows_them": {"Raman": "7A1g + 2B1g + 6B2g + 13Eg", "infrared": "7A2u + 12Eu", "neither Raman nor infrared": "4A1u + 4A2g + 5B1u + 2B2u"}}, "ground_state": {"method": "r²SCAN", "program": "dft", "energy_above_hull_meV_per_atom": 2, "magnetic_order": "none"}, "notes_on_the_results": {"notes": ["In r²SCAN the crystal has no gap, so any laser would be in resonance.", "An imaginary frequency means that in r²SCAN the crystal would distort along that vibration. Moving the atoms along the vibration at 30i cm⁻¹ would lower the space group to P4bm.", "An imaginary mode, A2u at 30i cm⁻¹, isn't Raman-active, and so isn't among the lines.", "Its harmonic spectrum, by frozen waves, leaves it unsettled whether any mode is imaginary. The lowest came out at 30i cm⁻¹ at q = (0, 0, 1/3)."]}, "run_times": {"this_property": ["r²SCAN DFPT Γ-point phonons with their ground state (30 atoms, 192 k-points): 4.3 h on 16 vCPUs (Intel Xeon)."]}}